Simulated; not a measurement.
{"title": "The residual resistivity of Ir (fcc) with Al on sites of Ir, 12.0 for each 100 of all its sites", "composition, at.%": {"Ir": 88.0, "Al": 12.0}, "the perfect crystal": "Ir (fcc), Fm-3m (225)", "series": ["The residual resistivity of Ir (fcc) with Al on sites of Ir", "The residual resistivity of Ir (fcc) with defects, about 12 for each 100 of all the crystal's sites", "The residual resistivity of metals with Al on sites of the host, about 12 for each 100 of all the crystal's sites"], "method": "The Kubo–Greenwood formula, summed by our own script on the levels and velocities of plane-wave PAW DFT in VASP 6.6.1, in r²SCAN, PBEsol and LDA, all on structures that PBEsol relaxed at 400 eV on 2×2×2 k-points. Each method has one self-consistent run on each cell, on 8 other inequivalent k-points, at 400 eV, with a Gaussian smearing of 0.1 eV and the PBE PAW datasets Al and Ir. The runs have no spin, and no moments were tried. A periodic cell conducts perfectly by itself, so each one's conductivity, as a mean over directions, was summed with an added scattering rate η of 0.1 to 0.5 eV (a Lorentzian's half width), and fitted to 1/(ρ + aη) + cη. The result is the cells' mean ρ, and the extrapolation is our own. The atoms are at rest, so it leaves out phonons, as well as grain boundaries, surfaces, spin–orbit coupling and localisation beyond the cell.", "structures found by": "Three supercells of different shapes each had 208 Ir sites. In each, 25 random Ir atoms were replaced by Al. Each cell was shaken and relaxed on the learned potential PET-MAD, and PBEsol then relaxed its atoms and its cell. The disorder is frozen in, and wasn't annealed. We didn't calculate whether the crystal would hold so much, or would hold it in this form, so a real film may instead have other defects, clusters or a second phase.", "our tests": "We compared about 680 of our results with about 3 defects for each 100 sites, in PBEsol, with the dilute limit by another method and program, which they needn't match exactly. In hosts with ample carriers, about 530 defects with no spin gave a median of 0.99 times that limit, with four fifths between 0.78 and 1.22 times, and all between 0.3 and 2.5. Another 70 weak scatterers, whose limit is under 5 µΩ·cm, gave 0.8 to 2.3 times, and 34 that were run with spin 0.2 to 1.9. In semimetals and other hosts with few carriers, 46 gave 0.1 to 3.3 times. That leaves out the cases that we call unresolved and ten whose guests lay in another place, and no larger amount was compared. The functionals share these errors, so their spread is no bound on them.", "lab check": "This method narrowly passed its lab check on crystals. r²SCAN (or PBEsol, for three with moments) was off by a factor of 1.32 on average, where our limit for passing is 1.35, against the measured residual resistivities of 21 crystals with 2 to 26% of vacancies or solutes. It gave 0.6 to 1.3 times the measured value, but 3.5 times for one nitride whose perfect crystal is unstable. It put in the right order all ten pairs that differ only in amount, and whose measured values differ by over 20%. None had interstitials or exchanged atoms, and none was of NiAl, TiN, Ru, Mo, Rh or Ir.", "doubts": ["Spin–orbit coupling, which these values lack, raised the resistivity of a lone defect of their sort by 15% in our other runs."], "results": {"r²SCAN": {"the residual resistivity, in µΩ·cm": 52.6, "the same from each cell alone, µΩ·cm": [49.6, 55.7, 52.5], "the same from η of 0.2 to 0.6 eV, µΩ·cm": 53.4, "the same for the perfect crystal, which should give zero, µΩ·cm": 0.1, "states at the Fermi level, per eV and atom": 0.79, "the perfect crystal's states there": 0.81}, "PBEsol": {"the residual resistivity, in µΩ·cm": 51.1, "the same from each cell alone, µΩ·cm": [48.4, 54.2, 50.7], "the same from η of 0.2 to 0.6 eV, µΩ·cm": 52.0, "the same for the perfect crystal, which should give zero, µΩ·cm": 0.1, "states at the Fermi level, per eV and atom": 0.84, "the perfect crystal's states there": 0.84}, "LDA": {"the residual resistivity, in µΩ·cm": 50.6, "the same from each cell alone, µΩ·cm": [48.0, 53.7, 50.1], "the same from η of 0.2 to 0.6 eV, µΩ·cm": 51.4, "the same for the perfect crystal, which should give zero, µΩ·cm": 0.1, "states at the Fermi level, per eV and atom": 0.84, "the perfect crystal's states there": 0.84}}, "the methods' range, as % of their mean": 4, "the resistivity over the number of defects for each 100 of all the sites, µΩ·cm": {"r²SCAN": 4.4, "PBEsol": 4.3, "LDA": 4.2}, "the relaxed cells, in PBEsol": {"density, g/cm³": 20.4, "the perfect crystal's density, g/cm³": 22.6, "swelling over the perfect crystal with as many sites, % by volume (unsure by 0.5 points or more)": -0.4, "the largest principal strain of any cell against the perfect crystal, at equal volumes, % (unsure by up to 2 points)": 0.2, "rms move of the atoms from their sites, Å": 0.04, "shortest and typical distance from an atom of the first element to the nearest of the second, Å": {"Al–Al": [2.73, 2.82], "Al–Ir": [2.59, 2.66], "Ir–Ir": [2.65, 2.68]}}, "the first cell": {"vectors, Å": [[3.832, -9.592, 9.567], [3.823, -7.673, -11.476], [13.387, 5.751, 0.006]], "atoms, Å": [["Al", 15.32, -13.45, -1.94], ["Al", 19.09, -9.6, -1.9], ["Al", 15.31, -11.44, 0.01], ["Al", 7.7, -5.77, -9.55], ["Al", 5.72, -9.59, -7.75], ["Al", 11.48, -3.89, -7.64], ["Al", 5.73, -11.54, -5.69], ["Al", 15.32, -5.77, -1.91], ["Al", 9.53, -13.39, 0.04], ["Al", 5.72, -7.69, -5.77], ["Al", 7.67, -9.6, -1.9], ["Al", 13.4, -9.62, 3.85], ["Al", 5.73, -5.76, -3.83], ["Al", 9.59, -3.9, -1.94], ["Al", 17.21, -3.84, 5.75], ["Al", 1.95, -3.86, -5.74], ["Al", 5.7, -3.85, -1.89], ["Al", 7.59, -1.88, -1.94], ["Al", 9.6, 0.04, -1.95], ["Al", 3.83, -7.66, 0.0], ["Al", 9.61, -1.93, 0.1], ["Al", 9.51, -7.7, 5.73], ["Al", 11.49, -5.75, 5.79], ["Al", 13.45, -3.8, 5.75], ["Al", 11.44, 3.85, 0.02], ["Ir", 17.18, -3.83, -9.58], ["Ir", 17.22, -5.76, -7.64], ["Ir", 17.22, -7.66, -5.71], ["Ir", 15.31, -11.49, -3.83], ["Ir", 17.22, -9.6, -3.82], ["Ir", 19.13, -7.69, -3.81], ["Ir", 17.17, -11.52, -1.92], ["Ir", 11.47, -5.77, -9.56], ["Ir", 13.36, -3.82, -9.55], ["Ir", 15.26, -1.93, -9.57], ["Ir", 9.54, -9.58, -7.65], ["Ir", 11.47, -7.66, -7.67], ["Ir", 13.38, -5.76, -7.65], ["Ir", 15.3, -3.84, -7.63], ["Ir", 9.55, -11.52, -5.72], ["Ir", 11.48, -9.58, -5.76], ["Ir", 13.39, -7.66, -5.73], ["Ir", 15.31, -5.78, -5.74], ["Ir", 17.22, -3.83, -5.77], ["Ir", 9.59, -13.43, -3.78], ["Ir", 11.49, -11.5, -3.83], ["Ir", 13.39, -9.6, -3.82], ["Ir", 15.29, -7.67, -3.83], ["Ir", 17.22, -5.75, -3.83], ["Ir", 9.56, -15.32, -1.89], ["Ir", 11.47, -13.47, -1.87], ["Ir", 13.39, -11.51, -1.91], ["Ir", 15.31, -9.56, -1.91], ["Ir", 17.2, -7.67, -1.91], ["Ir", 17.24, -9.59, 0.01], ["Ir", 19.14, -7.66, 0.0], ["Ir", 5.72, -7.64, -9.58], ["Ir", 9.6, -3.8, -9.57], ["Ir", 7.64, -7.71, -7.61], ["Ir", 9.58, -5.75, -7.64], ["Ir", 13.36, -1.93, -7.66], ["Ir", 15.28, 0.0, -7.65], ["Ir", 7.63, -9.64, -5.76], ["Ir", 9.55, -7.69, -5.73], ["Ir", 11.48, -5.78, -5.72], ["Ir", 13.4, -3.86, -5.74], ["Ir", 15.32, -1.9, -5.73], ["Ir", 7.66, -11.5, -3.81], ["Ir", 9.55, -9.59, -3.82], ["Ir", 11.48, -7.67, -3.8], ["Ir", 13.39, -5.75, -3.82], ["Ir", 15.31, -3.85, -3.8], ["Ir", 7.65, -13.41, -1.9], ["Ir", 9.59, -11.5, -1.91], ["Ir", 11.45, -9.59, -1.91], ["Ir", 13.41, -7.69, -1.91], ["Ir", 17.21, -3.82, -1.91], ["Ir", 7.65, -15.36, 0.0], ["Ir", 11.51, -11.51, 0.0], ["Ir", 13.39, -9.59, 0.03], ["Ir", 15.29, -7.69, 0.02], ["Ir", 17.2, -5.76, 0.0], ["Ir", 13.39, -11.52, 1.93], ["Ir", 15.3, -9.59, 1.96], ["Ir", 17.23, -7.67, 1.91], ["Ir", 3.83, -7.68, -7.66], ["Ir", 5.75, -5.75, -7.68], ["Ir", 7.67, -3.86, -7.64], ["Ir", 7.61, -5.77, -5.75], ["Ir", 9.59, -3.82, -5.73], ["Ir", 11.47, -1.92, -5.72], ["Ir", 13.39, -0.01, -5.74], ["Ir", 5.74, -9.59, -3.81], ["Ir", 7.65, -7.68, -3.86], ["Ir", 9.54, -5.75, -3.83], ["Ir", 11.46, -3.83, -3.83], ["Ir", 13.38, -1.93, -3.83], ["Ir", 15.32, 0.0, -3.83], ["Ir", 5.74, -11.5, -1.91], ["Ir", 9.56, -7.68, -1.91], ["Ir", 11.49, -5.75, -1.91], ["Ir", 13.39, -3.86, -1.9], ["Ir", 15.3, -1.94, -1.88], ["Ir", 7.65, -11.52, -0.01], ["Ir", 9.55, -9.61, 0.02], ["Ir", 11.47, -7.67, 0.02], ["Ir", 13.4, -5.78, 0.0], ["Ir", 15.29, -3.83, 0.02], ["Ir", 7.64, -13.44, 1.93], ["Ir", 9.57, -11.52, 1.91], ["Ir", 11.5, -9.6, 1.93], ["Ir", 13.4, -7.69, 1.94], ["Ir", 15.31, -5.77, 1.91], ["Ir", 17.2, -3.83, 1.92], ["Ir", 15.31, -7.67, 3.85], ["Ir", 17.21, -5.77, 3.84], ["Ir", 3.85, -5.76, -5.73], ["Ir", 5.73, -3.84, -5.76], ["Ir", 7.66, -1.91, -5.7], ["Ir", 3.86, -7.67, -3.83], ["Ir", 7.6, -3.84, -3.81], ["Ir", 9.51, -1.95, -3.74], ["Ir", 11.48, -0.01, -3.82], ["Ir", 13.43, 1.93, -3.83], ["Ir", 5.74, -7.69, -1.9], ["Ir", 7.62, -5.79, -1.92], ["Ir", 11.44, -1.92, -1.86], ["Ir", 13.4, 0.0, -1.9], ["Ir", 5.71, -9.59, 0.02], ["Ir", 7.65, -7.68, 0.0], ["Ir", 9.57, -5.76, 0.02], ["Ir", 11.51, -3.85, 0.02], ["Ir", 13.38, -1.92, 0.01], ["Ir", 15.3, -0.02, 0.0], ["Ir", 5.75, -11.5, 1.93], ["Ir", 7.67, -9.6, 1.92], ["Ir", 9.57, -7.68, 1.94], ["Ir", 11.46, -5.76, 1.94], ["Ir", 13.38, -3.86, 1.94], ["Ir", 15.31, -1.92, 1.93], ["Ir", 7.63, -11.53, 3.83], ["Ir", 9.57, -9.56, 3.84], ["Ir", 11.46, -7.66, 3.84], ["Ir", 13.38, -5.74, 3.86], ["Ir", 15.31, -3.83, 3.81], ["Ir", 13.4, -7.68, 5.74], ["Ir", 15.32, -5.78, 5.75], ["Ir", 3.83, -3.84, -3.81], ["Ir", 5.74, -1.91, -3.84], ["Ir", 7.66, 0.02, -3.86], ["Ir", 3.84, -5.73, -1.93], ["Ir", 11.48, 1.92, -1.92], ["Ir", 13.37, 3.84, -1.9], ["Ir", 5.75, -5.79, 0.0], ["Ir", 7.72, -3.78, -0.09], ["Ir", 11.49, 0.0, 0.02], ["Ir", 13.38, 1.92, 0.01], ["Ir", 5.73, -7.68, 1.91], ["Ir", 7.65, -5.75, 1.9], ["Ir", 9.57, -3.82, 1.91], ["Ir", 11.5, -1.92, 1.93], ["Ir", 13.4, 0.02, 1.92], ["Ir", 5.72, -9.61, 3.81], ["Ir", 7.64, -7.66, 3.83], ["Ir", 9.6, -5.78, 3.88], ["Ir", 11.48, -3.85, 3.84], ["Ir", 13.4, -1.93, 3.87], ["Ir", 15.3, 0.0, 3.83], ["Ir", 5.74, -11.5, 5.75], ["Ir", 7.64, -9.59, 5.74], ["Ir", 15.33, -1.88, 5.75], ["Ir", 11.45, -7.69, 7.63], ["Ir", 13.41, -5.77, 7.65], ["Ir", 15.31, -3.83, 7.65], ["Ir", 1.93, -3.86, -1.92], ["Ir", 3.83, -1.92, -1.91], ["Ir", 5.71, 0.01, -1.92], ["Ir", 3.81, -3.85, 0.01], ["Ir", 5.76, -1.94, -0.02], ["Ir", 7.72, -0.05, -0.08], ["Ir", 9.58, 1.89, 0.0], ["Ir", 3.83, -5.75, 1.91], ["Ir", 5.75, -3.83, 1.88], ["Ir", 7.64, -1.92, 1.89], ["Ir", 9.57, 0.02, 1.9], ["Ir", 11.47, 1.93, 1.9], ["Ir", 3.84, -7.66, 3.83], ["Ir", 5.76, -5.76, 3.82], ["Ir", 7.66, -3.86, 3.8], ["Ir", 9.56, -1.92, 3.82], ["Ir", 11.49, -0.03, 3.83], ["Ir", 5.75, -7.69, 5.74], ["Ir", 7.65, -5.73, 5.75], ["Ir", 9.57, -3.84, 5.74], ["Ir", 11.47, -1.93, 5.73], ["Ir", 5.71, -9.59, 7.65], ["Ir", 7.65, -7.67, 7.66], ["Ir", 9.57, -5.77, 7.64], ["Ir", 1.91, -1.92, 0.0], ["Ir", 3.83, -0.01, 0.01], ["Ir", 5.75, 1.93, -0.01], ["Ir", 1.91, -3.84, 1.93], ["Ir", 3.82, -1.91, 1.91], ["Ir", 5.72, 0.02, 1.9], ["Ir", 3.83, -3.84, 3.82], ["Ir", 3.85, -5.76, 5.74], ["Ir", 3.83, -7.67, 7.66], ["Ir", 17.22, -3.84, 9.56]]}, "run_times": ["relaxations with the learned potential PET-MAD, and not DFT, 4 runs (208 atoms): 32 to 38 s each on 4 vCPUs (AMD EPYC).", "PBEsol relaxation, in VASP, 4 runs (208 atoms): 1,807 to 5,744 s each on 32 vCPUs (AMD EPYC).", "r²SCAN single point with optical matrix elements, in VASP, 6 runs (208 atoms): 3,081 to 7,998 s each on 32 vCPUs (AMD EPYC, Intel Xeon).", "PBEsol single point with optical matrix elements, in VASP, 6 runs (208 atoms): 2,370 to 5,446 s each on 32 vCPUs (AMD EPYC).", "LDA single point with optical matrix elements, in VASP, 6 runs (208 atoms): 1,721 to 7,935 s each on 32 vCPUs (AMD EPYC, Intel Xeon)."]}